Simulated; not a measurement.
{"formula": "Ba6Au2N", "space_group": "P2_1/c", "property": "orbital make-up of the electronic states", "method": {"name": "r²SCAN, with Löwdin's projections of the states", "program": "our DFT code", "known_error": "In our tests on 61 crystals, our DFT code and VASP agreed within 0.05 eV on a centre and 1 point on a share nine times in ten, but another choice of orbitals often changes a share by 10 to 60% of itself, and typically moves a centre by 0.1 eV, or by 0.3 for an early metal's d and 0.7 for a metal's p."}, "notes": ["Our DFT code projects the states on free atoms' orbitals, made orthogonal by Löwdin's method, and our own script averages over energy, so counts and shares are approximate.", "A shell's centre is the mean energy of the middle 80% of its filled states, over all its element's atoms, and its marks are the means around their 10% and 90% points. Its count includes its share of the bonds, so a formally empty shell has one too.", "What a shell has below the lowest energy that is counted, as in the 2s bands of N, O and F, is left out, so its count can be short.", "Energies are from the Fermi level, and states are counted down to −12 eV, or −17 for Ba 5p. A shell may have gaps between its marks, so its centre is a mean and needn't be a level. Weight in a distant band can pull a mark far out, and the centre too.", "Densities of states are of both spins, and are converged to about 5%, except beside narrow peaks and in dips. Those at the Fermi level are averaged over about 0.1 eV, so beside a steep edge they take in its tail.", "The rest of the states lies in shells that aren't named, such as most elements' outer s, or in no orbital, as between the atoms. Most metals' empty p shells aren't projected on, so their neighbours' counts and shares take in part of that weight.", "The empty d shell of Ba is projected on for the shares, and not for the counts.", "The d shell of Ba is wide enough to take in part of the neighbours' states, so its weight at the Fermi level can be too high.", "These states are calculated without spin–orbit coupling, which would split Au 5d and Ba 5p.", "The remaining notes are on the crystal's structure and ground state.", "r²SCAN can give a metal moments that are too large, or that the real one lacks, and can choose the wrong order."], "caution": "The crystal's structure or ground state is in some doubt; see the notes after the results.", "values": {"filled_shells": {"Ba 5p": {"electrons_per_atom": 6.0, "centre_eV": -14.27, "lower_mark_eV": -14.7, "upper_mark_eV": -13.8}, "Au 5d": {"electrons_per_atom": 9.8, "centre_eV": -4.5, "lower_mark_eV": -4.6, "upper_mark_eV": -4.4}, "N 2p": {"electrons_per_atom": 4.8, "centre_eV": -2.08, "lower_mark_eV": -2.2, "upper_mark_eV": -1.4}}, "states_at_the_fermi_level_per_eV_per_atom": 0.73, "mean_states_per_eV_per_atom_in_ranges_from_the_fermi_level": {"−1.5 to 0 eV": 0.52, "−0.3 to 0 eV": 0.82, "0 to 0.3 eV": 0.75, "0 to 1.5 eV": 1.12}, "shares_at_the_fermi_level_percent": {"Ba 5d": 71, "N 2p": 2, "Au 5d": 1, "the rest": 25}, "states_at_the_fermi_level_per_eV_per_atom_of_its_element": {"Ba 5d": 0.78, "Au 5d": 0.04, "N 2p": 0.15}}, "structure": {"cell": {"a": 7.658, "b": 8.455, "c": 13.195, "beta": 124.83}, "sites": [["Ba", "4e", 0.1237, 0.0332, 0.2363], ["Ba", "4e", 0.214, 0.7075, 0.0566], ["Ba", "4e", 0.355, 0.1624, 0.0572], ["Au", "4e", 0.2912, 0.1025, 0.7496], ["N", "2a", 0, 0, 0]], "relaxed_in": "r²SCAN", "starting_structure": "a calculated one from the Alexandria database"}, "ground_state": {"method": "r²SCAN", "program": "our DFT code", "energy_above_hull_meV_per_atom": 17, "magnetic_order": "ferromagnetic", "kind_of_order_is_decided_in_this_method": false}, "notes_on_the_results": {"notes": ["Within 1.5 eV of the Fermi level the density of states, per eV and atom and averaged over about 0.1 eV, is highest (1.52) at +1.20 eV. Unaveraged, it is under 0.002, as in a gap or a very light band, from about −1.93 to −1.43 eV.", "The remaining notes are on the crystal's structure and ground state.", "The magnetic order is undecided, since a rougher run with opposed spins, which are slight within the atomic spheres, ended near or below parallel spins and wasn't followed up."]}, "run_times": {"this_property": ["Our DFT code, r²SCAN single point with density of states, 4 runs (18 atoms, 432-point k-mesh for the density of states, spin-polarised): from 6.6 min to 9.4 min (both of those: 245 k-points) on 16 vCPUs, summing to 32 min.", "Of these, the runs added for the analysis of the shells (methods run: r²SCAN) used 4.5 vCPU-hours.", "Of these, the runs added for the analysis of the Fermi level (methods run: r²SCAN) used 4.0 vCPU-hours.", "A calculation may also rest on runs that weren't added for it."]}}